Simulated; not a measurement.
{"formula": "Ba2Si", "space_group": "Pnma", "property": "surface energy and band edges", "of": {"face": "(1 0 1)", "termination": "BaSi, with Ba at 0.26 Å beneath it as cut"}, "method": {"name": "r²SCAN on a slab, with HSE06 for the band edges that are marked so", "program": "dft", "known_error": "In our tests on ten faces, ionisation energies were on average 0.4 eV off in HSE06 and 0.8 in r²SCAN, and up to 1.1 and 1.7 too low (MgO), and seven faces' affinities 0.3 and 0.4 eV off on average, and up to 0.9 and 1.2; the surface energy is untested."}, "notes": ["The cut breaks 11.2 Ba–Si (3.32 to 3.60 Å) bonds per nm², besides 8.4 Ba–Ba (4.02 to 4.07 Å) contacts, for the two new faces together.", "The slab is bare and stoichiometric. A learned potential (PET-OMat) chose its cut and starting positions, from which r²SCAN relaxed it, with its middle held. A reconstruction may have been missed."], "caution": "Some of these results are doubtful; see the notes after them.", "values": {"surface_energy_J_per_m2": 0.62, "ionisation_energy_eV": 2.3, "electron_affinity_eV": 2.15, "ionisation_energy_hse06_eV": 2.34, "electron_affinity_hse06_eV": 2.04, "gap_at_face_eV": 0.16, "tensile_surface_stress_averaged_over_directions_N_per_m": 0.3, "outer_atoms_move_out_from_slab_middle_A": {"Ba": 0.27, "Si": -0.4}}, "structure": {"cell": {"a": 8.465, "b": 5.411, "c": 10.121}, "sites": [["Ba", "4c", 0.0189, 0.25, 0.1715], ["Ba", "4c", 0.1464, 0.25, 0.5835], ["Si", "4c", 0.2492, 0.25, 0.9003]], "relaxed_in": "r²SCAN", "starting_structure": "a calculated one from the Materials Project", "slab": {"atoms": 36, "thickness_A": 19.5, "surface_cell": {"a": 5.41, "b": 13.19, "gamma": 90.0}}}, "ground_state": {"method": "r²SCAN", "program": "dft", "energy_above_hull_meV_per_atom": 0, "magnetic_order": "none"}, "notes_on_the_results": {"notes": ["HSE06 was run on a mesh that is coarse for a slab with no gap, so its band edges are less sure.", "Another cut of this face gives 0.59 J/m², as the mean of its two sides.", "The remaining notes are on the crystal's structure and ground state.", "In r²SCAN, a gap as narrow as this crystal's is often half the real one, or less."]}, "run_times": {"this_property": ["The learned potential PET-OMat, first guess at the structure, which DFT may not use (12 atoms): 9 s on 4 vCPUs (AMD EPYC).", "The learned potential PET-OMat, screening and relaxations of candidate slabs, 3 runs (at most 128 atoms): from 57 s (1 face) to 3.8 min (13 faces) on 16 vCPUs (AMD EPYC), summing to 6.0 min.", "r²SCAN relaxation in a fixed cell, 13 runs (cell with vacuum): from 20 s (24 atoms, 15 k-points, 5 steps) to 2.6 min (36 atoms, 21 k-points, 6 steps) on 16 vCPUs (Intel Xeon), summing to 13 min.", "r²SCAN single point, 14 runs: from 13 s (12 atoms, 500 k-points) to 3.5 min (36 atoms, 50 k-points, cell with vacuum) on 16 vCPUs, summing to 14 min.", "r²SCAN single point, 8 runs: from 26 s (12 atoms, 108 k-points) to 60 s (24 atoms, 8 k-points, cell with vacuum) on 4 vCPUs (Intel Xeon), summing to 5.0 min.", "r²SCAN single point with band energies, 5 runs (36 atoms, cell with vacuum): from 60 s (18 k-points, bands at 18 k-points) to 2.2 min (50 k-points, bands at 18 k-points) on 16 vCPUs (Intel Xeon), summing to 8.0 min.", "r²SCAN single point with band energies, 2 runs (12 atoms, bands at 1 k-point): 14 s (32 k-points) and 15 s (54 k-points) on 4 vCPUs (Intel Xeon).", "HSE06 single point with band energies, 2 runs (12 atoms, 32 k-points): 14 s (bands at 2 k-points) and 35 s (bands at 4 k-points) on 32 vCPUs (AMD EPYC).", "HSE06 single point, 5 runs (24 atoms, cell with vacuum): from 59 s (6 k-points) to 3.3 min (8 k-points) on 16 vCPUs (Intel Xeon), summing to 10 min.", "Together these used 14 vCPU-hours.", "These runs were for 5 cuts of its faces together."]}}